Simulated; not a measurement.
{"formula": "KAg3VSe4", "space_group": "P-43m", "property": "relaxed structure and formation energy", "method": {"name": "r²SCAN+rVV10", "program": "dft"}, "notes": ["A learned potential took the relaxation's first steps, and DFT finished it. No distortion of lower symmetry was looked for, except any that an order of spins or orbitals brings, so the crystal may be unstable against one.", "The hull is built from a list of measured and predicted phases of these elements, in the same method. Most of those were relaxed by a learned potential and then loosely by DFT, which in a few left the potential's cell as it was.", "In our tests the cohesive energies of 22 transition metals missed by 0.4 eV per atom on average, and a compound carries its elements' errors in proportion.", "The formation energy is relative to bcc K, fcc Ag, bcc V and trigonal Se.", "Our list of phases has no other structure of this formula, so none was compared.", "r²SCAN+rVV10 can give a metal moments that are too large, or that the real one lacks, and can choose the wrong order."], "caution": "Some of these results are doubtful; see the notes after them.", "structure": {"cell": {"a": 6.332}, "sites": [["K", "1a", 0, 0, 0], ["Ag", "3c", 0, 0.5, 0.5], ["V", "1b", 0.5, 0.5, 0.5], ["Se", "4e", 0.2828, 0.2828, 0.2828]], "relaxed_in": "r²SCAN+rVV10", "before_relaxation": {"source": "a calculated one from the Open Quantum Materials Database", "space_group": "P-43m", "cell": {"a": 6.398}, "sites": [["K", "1a", 0, 0, 0], ["Ag", "3c", 0, 0.5, 0.5], ["V", "1b", 0.5, 0.5, 0.5], ["Se", "4e", 0.2838, 0.2838, 0.2838]]}}, "values": {"formation_energy_eV_per_atom": -0.542, "energy_above_hull_meV_per_atom": 90, "cohesive_energy_eV_per_atom": 3.45, "band_gap_eV": 0.0, "states_at_fermi_level_per_eV_per_atom": 0.19, "unenhanced_sommerfeld_coefficient_mJ_per_K2_per_mol_of_atoms": 0.44, "density_g_per_cm3": 4.77, "volume_Å3_per_atom": 28.21, "magnetic_order": "antiferromagnetic", "kind_of_order_is_decided_in_this_method": false, "net_moment_μB_per_formula_unit": 0.0, "dimensions_of_bonding": 3, "is_polar": false, "nearest_neighbours_Å": {"V–Se": 2.38, "Ag–Se": 2.64, "K–Se": 3.1}, "neighbours": {"K": "4 Se at 3.10 Å [KSe₄ tetrahedron]", "Ag": "4 Se at 2.64 Å and 2 V at 3.17 Å [AgSe₄ tetrahedron, angles 95 to 117°]", "V": "4 Se at 2.38 Å and 6 Ag at 3.17 Å [VSe₄ tetrahedron]", "Se": "1 V at 2.38 Å, 3 Ag at 2.64 Å and 1 K at 3.10 Å"}, "lowest_mixture_of_other_formulas": [{"formula": "K2AgVSe4", "space_group": "Fddd", "share_of_atoms": 0.395, "formation_energy_eV_per_atom": -0.989, "structure_is_from": "the Materials Project"}, {"formula": "Ag2Se", "space_group": "P2_12_12_1", "share_of_atoms": 0.37, "formation_energy_eV_per_atom": -0.125, "structure_is_from": "the Materials Project"}, {"formula": "V5Se8", "space_group": "C2/m", "share_of_atoms": 0.161, "formation_energy_eV_per_atom": -0.987, "structure_is_from": "the Materials Project"}, {"formula": "KAg3Se2", "space_group": "C2/m", "share_of_atoms": 0.074, "formation_energy_eV_per_atom": -0.496, "structure_is_from": "the Materials Project"}], "energy_above_that_mixture_meV_per_atom": 90}, "notes_on_the_results": {"notes": ["The states at the Fermi level are averaged over about 0.1 eV. Its bands overlap so little that this average may be what gives it most of them, so they and the Sommerfeld coefficient are only rough.", "Through its 4 Se, Ag shares edges with 2 V, and corners with 8 Ag (Ag–Se–Ag 116°). Through its 4 Se, V shares edges with 6 Ag. That count leaves out K.", "The magnetic order is undecided, since the lowest states are too close to rank with confidence.", "The V ions lie on a symmetry axis and, by a rough count from the net moment, may have their d level partly filled. Uniform strains that split it led to no clearly lower state, but no run started from a Jahn–Teller distortion that alternates from ion to ion. So r²SCAN+rVV10 could have missed a gap that needs such a distortion, or an order of the orbitals or charges.", "In its magnetic order, a distortion strains the crystal by up to 2.1%, which is averaged out in the structure that is given.", "It has no gap, as the valence and conduction bands overlap, by at least 0.14 eV.", "Its bands, in r²SCAN+rVV10, touch or overlap only slightly, and that functional can close a real gap."], "on_the_method": {"known_error": "On compounds with a large volume per atom in our tests, it missed measured formation enthalpies by 0.06 eV per atom and volumes by 1.7% on average. Its competing phases and elements may have used any of our builds. Put on one zero, their energies agreed within 0.13 meV per atom in nine of ten, but about one magnetic run in fifty ended in another state."}}, "run_times": {"relaxation_and_ground_state": ["The learned potential PET-OMat, first guess at the structure, which DFT may not use (9 atoms): 5 s on 4 vCPUs (AMD EPYC).", "r²SCAN+rVV10 single point, 8 runs (9 atoms): from 10 s (256 k-points, light settings) to 25 s (5×5×5 k-mesh, spin-polarised, light settings) on 4 vCPUs (Intel Xeon), summing to 2.5 min.", "r²SCAN+rVV10 single point, 9 runs (spin-polarised): from 11 s (9 atoms, 8×8×8 k-mesh) to 5.8 min (36 atoms, 128 k-points) on 16 vCPUs, summing to 10 min.", "r²SCAN+rVV10 relaxation, 3 runs (spin-polarised): from 10 s (9 atoms, 256 k-points, 4 steps) to 5.3 min (36 atoms, 54 k-points, 5 steps) on 16 vCPUs (Intel Xeon), summing to 6.0 min.", "r²SCAN+rVV10 single point (18 atoms, 128 k-points, spin-polarised, light settings): 17 s on 16 vCPUs (Intel Xeon).", "r²SCAN+rVV10 single point with band energies, 2 runs (18 atoms, 256 k-points, spin-polarised): 2.1 min (bands at 70 k-points) and 3.0 min (bands at 23 k-points) on 16 vCPUs (Intel Xeon).", "Together these used 6.0 vCPU-hours."]}}